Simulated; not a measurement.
{"formula": "Y3Te2Se", "space_group": "C2/m", "property": "Bader charges", "method": {"name": "r²SCAN+rVV10, with Bader's analysis of the density", "program": "our DFT code", "known_error": "In our tests on over 100 crystals, our DFT code's and VASP's mean charges of an element differed by 0.01 e in the median, and by about 0.3 e at most, in perchlorates, where our DFT code's match a calculation with all the electrons."}, "notes": ["Sites are numbered by element in the order of the structure's list, and are given only where an element's atoms differ by 0.05 e or more.", "A Bader charge is not an oxidation state: in a salt it's usually smaller, and in an alloy it also counts how the atoms share the space.", "Our own script averages the atoms' charges, and gives any maximum of the density on a bond between two like atoms of a non-metal or metalloid to those atoms.", "Electrons between the atoms, as in an electride, count as an atom's unless the density has a maximum there.", "The values leave out spin–orbit coupling."], "values": {"mean_charges_e": {"Y": 1.62, "Te": -1.52, "Se": -1.84}, "charges_of_unlike_sites_e": {"Te1": -1.5, "Te2": -1.59, "Te3": -1.49}, "mean_basin_volumes_Å3": {"Y": 17.0, "Te": 40.0, "Se": 32.1}}, "structure": {"cell": {"a": 7.339, "b": 12.755, "c": 7.389, "beta": 109.37}, "sites": [["Y", "4i", 0.2159, 0, 0.7157], ["Y", "8j", 0.2474, 0.1765, 0.2751], ["Te", "2a", 0, 0, 0], ["Te", "2d", 0, 0.5, 0.5], ["Te", "4g", 0, 0.3411, 0], ["Se", "4h", 0, 0.1691, 0.5]], "relaxed_in": "r²SCAN+rVV10", "starting_structure": "a calculated one from the Alexandria database"}, "ground_state": {"method": "r²SCAN+rVV10", "program": "our DFT code", "energy_above_hull_meV_per_atom": 44, "magnetic_order": "none"}, "run_times": {"this_property": ["Our DFT code, r²SCAN+rVV10 single point with Bader charges (12 atoms, 288 k-points): 24 s on 16 vCPUs (AMD EPYC)."]}}